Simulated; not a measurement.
{"formula": "V14FeRu", "space_group": "P4/mmm", "property": "magnetocrystalline anisotropy and orbital moments", "method": {"name": "r²SCAN with spin–orbit coupling, in the projected form, by second variation, summed by tetrahedra, without the spins' canting", "program": "dft", "known_error": "On 20 ferromagnetic metals in our tests, given their measured structures and orders, it had the measured easy direction for 16 and the anisotropy constant within a factor of two for 10, but another order can reverse its sign. r²SCAN has no unique form for spins that can tilt. On 60 random magnets with small cells, in the DFT code but with smearing, older PAW data and coarser k-meshes, the spin–orbit part in its multicollinear form, which we trust less, differed from the projected form's by a median of 21%, and had the other sign for 6."}, "notes": ["The anisotropy is for 0 K, and includes the dipolar energy. We haven't tested the orbital moments against measurements.", "An element's sites are numbered as they come in the structure.", "The remaining notes are on the crystal's structure and ground state.", "r²SCAN puts the magnetic metals Cr, Fe and Co too low in energy beside many of their compounds, so one that has been made can seem unstable, most of all where that element is among its competing phases.", "r²SCAN can give a metal moments that are too large, or that the real one lacks, and can choose the wrong order."], "structure": {"cell": {"a": 5.909, "c": 5.965}, "sites": [["V", "1a", 0, 0, 0], ["V", "1c", 0.5, 0.5, 0], ["V", "2e", 0, 0.5, 0.5], ["V", "2f", 0, 0.5, 0], ["V", "8r", 0.2483, 0.2483, 0.2526], ["Fe", "1b", 0, 0, 0.5], ["Ru", "1d", 0.5, 0.5, 0.5]], "relaxed_in": "r²SCAN", "starting_structure": "a calculated one from the Alexandria database"}, "values": {"anisotropy_constant_MJ_per_m3": -0.087, "anisotropy_energy_meV_per_magnetic_atom": -0.038, "easy_plane_at_right_angles_to": "c", "direction_is_clear_of_the_k_point_error": true, "orbital_moments_μB": {"spins along c": {"V1": -0.004, "V3": -0.005, "V4": -0.005, "V5": -0.006, "Fe": 0.027, "Ru": 0.003}, "spins along a": {"V1": -0.003, "V3": -0.006, "V4": -0.004, "V5": -0.005, "Fe": 0.027, "Ru": 0.003}}}, "ground_state": {"method": "r²SCAN", "program": "dft", "energy_above_hull_meV_per_atom": 14, "magnetic_order": "ferrimagnetic"}, "notes_on_the_results": {"notes": ["Spin–orbit coupling is added to the collinear state by second variation. In r²SCAN the spin moments within atomic spheres are V1 0.35, V2 0.12, V3 0.59, V4 −0.24, V5 −0.26, Fe 1.50, Ru 0.10 μB. The magnetic atoms are taken to be those of V3 and Fe.", "The spins lie in the plane at right angles to c. Along c they cost 0.0375 meV per magnetic atom more, so K = −0.087 MJ/m³, to within about 0.015 from the k-points and how they are summed.", "In meV per magnetic atom, the energy along a less that along c is made of −0.0213 from spin–orbit coupling in second variation with smearing, −0.0130 from removing the smearing and −0.0032 from the dipolar fields between the atoms (without a sample's shape). Half the change in each element's spin–orbit energy is V −0.0080, Fe −0.0009, Ru −0.0124. That splits what two elements cause together equally between them, and would add up to the first part if second order were exact. The shares leave out what removing the smearing adds, so they are at best a rough guide to which element causes the anisotropy.", "Orbital moments are means over a site's atoms, projected on orthogonalised (Löwdin) atomic orbitals, in second variation, and positive where parallel to the atom's spin.", "The dipolar part is summed over the spin density of the run without spin–orbit coupling. It leaves out each atom's field on itself, taking an atom to be all the points that lie nearest to it. With touching spheres as the atoms, it would be −0.0031 meV per magnetic atom, in place of −0.0032.", "In its projected form, r²SCAN sees the spin density only along the direction that is being tested, so a tilt of the spins away from that direction has no exchange field. Symmetry lets the spins cant when they lie along some of these directions. The projected form leaves out the energy of that canting, which can exceed the whole anisotropy, and reverse its sign.", "The finest k-mesh has 2,000 points. The directions' energies are summed on it by tetrahedra, which have no smearing but converge more slowly with the k-mesh. The density, the spin and orbital moments and the elements' shares have a Gaussian smearing of 0.1 eV. The PAW data and the cutoff, of 561 eV, are the defaults of the DFT code."]}, "run_times": {"this_property": ["r²SCAN single point (16 atoms, 250 k-points, spin-polarised): 29 s on 8 vCPUs (Intel Xeon).", "NumPy and SciPy, dipolar sum over the spin density: 6 s on 8 vCPUs (Intel Xeon).", "r²SCAN single point with force-theorem magnetic anisotropy, continued from the converged state (16 atoms, 250 k-points, 2,000-point k-mesh for the non-self-consistent bands, spin-polarised): 4.2 min on 8 vCPUs (Intel Xeon).", "Together these used 38 vCPU-minutes."]}}